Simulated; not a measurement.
{"formula": "SmPdSi", "space_group": "Pnma", "property": "plasma frequency and Fermi velocity", "method": {"name": "r²SCAN", "program": "Our DFT code and BoltzTraP2 26.3.1", "known_error": "In our tests on 28 metals, its plasma frequencies missed the measured ones by 13% in the median and were mostly too high, most of all in the magnets Fe and FeSn, at 1.7 and 2.6 times the measured."}, "notes": ["BoltzTraP2 interpolated the bands from 2655 irreducible k-points. The sums over the Fermi surface are at 300 K, without spin–orbit coupling. The plasma frequency is Drude's, unscreened. All electrons are taken to have one mean free path λ, which isn't calculated. Correlations that make electrons heavier are left out.", "The remaining notes are on the crystal's structure and ground state.", "Sm is calculated as trivalent, with its 4f electrons held in the core, so their moment and levels are left out. Its PAW file is pslibrary's, regenerated with an added f projector that was set by agreement with VASP."], "caution": "The crystal's structure or ground state is in some doubt; see the notes after the results.", "structure": {"cell": {"a": 7.2, "b": 4.358, "c": 7.496}, "sites": [["Sm", "4c", -0.0039, 0.25, 0.2029], ["Pd", "4c", 0.1917, 0.25, 0.5821], ["Si", "4c", 0.3043, 0.25, 0.9108]], "relaxed_in": "r²SCAN", "starting_structure": "a calculated one from the Materials Project"}, "values": {"plasma_frequency_eV": 3.62, "rms_fermi_velocity_1e5_m_per_s": 4.13, "resistivity_times_mean_free_path_1e-16_ohm_m2": 16.6, "lowest_plasma_frequency_eV": 3.16, "highest_plasma_frequency_eV": 4.4, "resistivity_times_mean_free_path_along_best_axis_1e-16_ohm_m2": 10.8, "resistivity_times_mean_free_path_along_worst_axis_1e-16_ohm_m2": 23.0}, "ground_state": {"method": "r²SCAN", "program": "our DFT code", "energy_above_hull_meV_per_atom": 36, "magnetic_order_without_4f_moments": "none"}, "notes_on_the_results": {"notes": ["The plasma frequency is 4.40 eV along b, 3.16 along a and 3.16 along c, with a root mean square of 3.62. On their own k-mesh, these sums have 0.58 states per eV and atom at the Fermi level.", "The resistivity times λ is 10.8 × 10⁻¹⁶ Ω m² along b, 22.4 along a and 23.0 along c, with a harmonic mean of 16.6.", "The remaining notes are on the crystal's structure and ground state.", "The crystal lies 36 meV per atom above another structure of this formula, one from the Materials Project in space group Pnma too but with its atoms arranged differently."]}, "run_times": {"this_property": ["Our DFT code, r²SCAN single point with band energies, 11 runs (12 atoms, 180 k-points): from 8 s (bands at 69 k-points) to 36 s (bands at 1,001 k-points) on 16 vCPUs (AMD EPYC), summing to 3.8 min.", "BoltzTraP2, band interpolation and Boltzmann transport, 5 runs (12 atoms, 6 bands): from 3 s (69 irreducible k-points) to 44 s (2,655 irreducible k-points) on 4 vCPUs (AMD EPYC), summing to 63 s.", "Together these used 65 vCPU-minutes."]}}